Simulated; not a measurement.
{"formula": "TiAg3Zn12", "space_group": "P4/mmm", "property": "vacancy", "of": {"defect": "Ag vacancy", "site": ["Ag", "1b", 0, 0, 0.5], "charge": 0}, "method": {"name": "r²SCAN supercell, relaxed in a fixed cell", "program": "dft", "known_error": "In 25 pure metals the vacancy's energy was 0.3 eV from the measured one on average and up to 1.1 eV off; no alloy or metallic compound was checked, and of magnetic compounds only two oxides, whose O vacancies were 0.3 and 0.9 eV too high."}, "notes": ["It is in a supercell of 80 atoms that repeats every 9.0 Å.", "In the compound the chemical potential of Ag is at most its element's, and wherever it is lower, the vacancy costs less by as much.", "An element's sites are numbered in the order in which the structure lists them."], "structure": {"cell": {"a": 4.029, "c": 14.582}, "sites": [["Ti", "1a", 0, 0, 0], ["Ag", "1b", 0, 0, 0.5], ["Ag", "2g", 0, 0, 0.2464], ["Zn", "1c", 0.5, 0.5, 0], ["Zn", "1d", 0.5, 0.5, 0.5], ["Zn", "2h", 0.5, 0.5, 0.2548], ["Zn", "4i", 0, 0.5, 0.1239], ["Zn", "4i", 0, 0.5, 0.3749]], "relaxed_in": "r²SCAN", "starting_structure": "a calculated one from the Alexandria database"}, "values": {"formation_energy_with_its_atom_put_in_its_element_eV": 0.11, "the_same_with_no_atom_moved_eV": 0.43, "element_as": "fcc Ag (space group Fm-3m)", "change_of_net_moment_muB": 0.0}, "ground_state": {"method": "r²SCAN", "program": "dft", "energy_above_hull_meV_per_atom": 32, "magnetic_order": "none"}, "notes_on_the_results": {"notes": ["Of the sites that DFT relaxed, the cheapest is Ag1.", "Relaxing moves the nearest atoms: 12 Zn by between 0.19 Å inwards and 0.03 Å outwards.", "A learned potential (PET-OMat) gave DFT its first guesses, and found no other low minimum by pushing the atoms around this vacancy. Also relaxed: Ag2, 0.39 eV higher (its largest move is Zn's 0.17 Å). That comparison is only on the relaxation's coarser k-points."]}, "run_times": {"this_property": ["The learned potential PET-OMat, relaxations of a supercell with a vacancy (79 atoms, 2 defect positions): 48 s on 16 vCPUs (AMD EPYC).", "r²SCAN relaxation in a fixed cell, 3 runs (18 k-points, 4 steps): from 44 s (80 atoms) to 78 s (79 atoms) on 16 vCPUs (AMD EPYC), summing to 3.0 min.", "r²SCAN single point, 8 runs: from 53 s (79 atoms, 18 k-points) to 12 min (79 atoms, 140 k-points) on 16 vCPUs, summing to 28 min.", "r²SCAN single point (16 atoms, 90 k-points): 22 s on 4 vCPUs (AMD EPYC).", "Together these used 8.5 vCPU-hours.", "Its runs, timed or not, include those on the perfect crystal, but not any shared ones behind its element's energy."]}}